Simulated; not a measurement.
{"formula": "Cs2TaCl6", "space_group": "Fm-3m", "property": "effective masses", "method": {"name": "r²SCAN+rVV10 without spin–orbit coupling or phonons, as the bare bands' conductivity masses, averaged over each edge's carriers at 300 K", "program": "The DFT code and BoltzTraP2 26.3.1"}, "notes": ["The distance to the next band is the least at one k-point, among the states within 0.1 eV of the edge.", "The masses are averaged over magnetic domains.", "A density-of-states mass is that of one band with both spins which would hold as many carriers.", "Spin–orbit coupling on its heavy atoms can change the masses markedly.", "The moments are held in their order, which a real crystal may have lost at 300 K. Another order, even of nearly the same energy, can halve or double a heavy mass.", "Coordinates of k are in the reciprocal axes of the conventional cell.", "The remaining notes are on the crystal's structure and ground state.", "Without a U, the gap in r²SCAN+rVV10 of a compound with moments on an open d shell can be several times too narrow.", "The magnetic orders were compared without spin–orbit coupling, which is strong on Ta, and can change which is lowest.", "r²SCAN+rVV10 can choose the wrong magnetic order, or give one to a crystal that really has none."], "caution": "Some of these results are doubtful; see the notes after them.", "structure": {"cell": {"a": 10.217}, "sites": [["Cs", "8c", 0.25, 0.25, 0.25], ["Ta", "4a", 0, 0, 0], ["Cl", "24e", 0.2365, 0, 0]], "relaxed_in": "r²SCAN+rVV10", "starting_structure": "a measured one from the Crystallography Open Database"}, "values": {"electron_mass_mₑ": 3.8, "electron_density_of_states_mass_mₑ": 3.8, "effective_density_of_conduction_states_at_300_K_per_cm3": 1.8e+20, "conduction_bottom_at": "Γ", "distance_to_the_next_conduction_band_of_its_spin_eV": 0.0, "distance_to_the_conduction_bottom_of_the_other_spin_eV": 0.39, "hole_mass_mₑ": 8.3, "hole_density_of_states_mass_mₑ": 10, "effective_density_of_valence_states_at_300_K_per_cm3": 7.9e+20, "valence_top_at": "near k = (0.89, 0.5, 0.06)", "distance_to_the_next_valence_band_of_its_spin_eV": "over 3", "distance_to_the_valence_top_of_the_other_spin_eV": "over 3"}, "ground_state": {"method": "r²SCAN+rVV10", "program": "dft", "energy_above_hull_meV_per_atom": 0, "magnetic_order": "ferromagnetic"}, "notes_on_the_results": {"notes": ["Two bands of one spin meet at the conduction bottom.", "Holes, whose edge lies at a point near k = (0.89, 0.5, 0.06): 8.28 mₑ in all directions. Their density-of-states mass, that of one band with both spins which would hold as many carriers as all their valleys do, is 9.99 mₑ. At the edge's own wavevector, the next band of its spin lies 3.44 eV lower. Among the states within 0.1 eV of the edge, that vertical distance falls to about 3.11 eV. The other spin's edge lies about 3.15 eV lower.", "The gap of these bands, 0.38 eV, is well under HSE06's, 1.36, so their edges may be other states than the real ones, or have other shapes.", "The remaining notes are on the crystal's structure and ground state.", "A distortion to a lower symmetry strains the crystal by up to 0.8% and shifts atoms by up to 0.03 Å, which is averaged out in the structure that is given."], "on_the_method": {"known_error": "We have no test on magnets or on bands as narrow as its electrons' and holes', whose masses depend strongly on the functional, and whose real carriers often hop as small polarons."}}, "run_times": {"this_property": ["r²SCAN+rVV10 single point with band energies, 6 runs (9 atoms, 175 k-points, spin-polarised): from 22 s (bands at 71 k-points) to 70 s (bands at 320 k-points) on 16 vCPUs, summing to 4.0 min.", "BoltzTraP2, band interpolation and Boltzmann transport (9 atoms, 5 bands, 258 irreducible k-points): 4 s on 4 vCPUs (AMD EPYC).", "Together these used 65 vCPU-minutes."]}}